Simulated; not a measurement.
{"formula": "SiO2", "space_group": "P6_3/mmc", "property": "refractive index and optical absorption", "method": {"name": "r²SCAN by independent particles, moved to HSE06's gap, without excitons, local fields, phonons or spin–orbit coupling", "program": "dft", "known_error": "In our tests on 54 crystals with direct gaps over 1.2 eV, it missed the refractive index measured below the gap by 3% on average, while Abbe numbers were about a quarter too high, and absorption near the edge was often only half the measured."}, "notes": ["The onsets share the error of HSE06's gap. In our tests on 19 crystals other than halides to which it gave over 6 eV, HSE06 missed the measured gap, mostly an edge of absorption, by 0.65 eV on average, and was usually too narrow.", "The remaining notes are on the crystal's structure and ground state.", "The gap in r²SCAN is typically 20 to 30% too narrow, by our tests."], "caution": "The crystal's structure or ground state is in some doubt; see the notes after the results.", "values": {"refractive_index_at_long_wavelengths": 1.4, "electronic_permittivity": 1.97, "refractive_index_at_589_nm": 1.41, "birefringence_at_long_wavelengths": 0.0, "birefringence_at_589_nm": 0.0, "abbe_number": 88, "onset_of_direct_absorption_at_1_per_μm_eV": 9.14, "onset_above_band_gap_eV": 1.98, "onset_of_direct_absorption_at_10_per_μm_eV": 9.55, "direct_absorption_at_589_nm_per_μm": 0, "efficiency_of_an_ideal_solar_cell_0.5_μm_thick_by_direct_absorption_percent": 0.0}, "measured": ["Measured on SiO2 (α-quartz, P3121): electronic permittivity 2.4.", "Measured on SiO2 (amorphous): electronic permittivity 2.13.", "Measured: refractive index 1.47 (tridymite, high-temperature form).", "Measured: refractive index 1.47 (tridymite, mean index, high-temperature form).", "Measured: refractive index 1.47 (tridymite, high-temperature polymorph).", "Measured on SiO2 (phase not stated): size of the birefringence 0.009.", "Measured on SiO2 (quartz, P3121): size of the birefringence 0.009 (approximate value)."], "structure": {"cell": {"a": 5.235, "c": 8.539}, "sites": [["Si", "4f", "1/3", "2/3", 0.0624], ["O", "2c", "1/3", "2/3", 0.25], ["O", "6g", 0.5, 0, 0]], "relaxed_in": "r²SCAN", "starting_structure": "a calculated one from the Materials Project"}, "ground_state": {"method": "r²SCAN", "program": "dft", "energy_above_hull_meV_per_atom": 24, "magnetic_order": "none"}, "notes_on_the_results": {"notes": ["Every transition is moved up by 1.11 eV, which makes the least direct gap 7.16 eV, as in HSE06. That is also its band gap.", "The transition across r²SCAN's least direct gap, at Γ, is forbidden or nearly so: its Kane energy 2|p|²/m is under 0.01 eV. The first transition at that point whose mean Kane energy is 1 eV or more lies 2.09 eV higher.", "Direct absorption that is under 1 per μm, but can still matter in a thick piece, begins at the least direct gap of 7.16 eV.", "The polarisations' onsets lie close together: their spread, from where one reaches 1 per μm to where all do, is 0.04 eV.", "Up to 14 eV, the mean ε₂, smoothed, has peaks of 2.3 at 11.5 eV and 2.3 at 13.1 eV.", "The remaining notes are on the crystal's structure and ground state.", "The crystal lies 24 meV per atom above another structure of this formula, a measured one (COD 9005017) in space group P3_221."]}, "run_times": {"this_property": ["HSE06 single point (12 atoms, 48 k-points): 19 s on 16 vCPUs (AMD EPYC).", "r²SCAN single point with independent-particle optics, 2 runs (12 atoms, 108 k-points): 6 s (1 k-point for the optics, 28 empty bands) and 98 s (45 empty bands) on 4 vCPUs (AMD EPYC).", "Together these used 12 vCPU-minutes."]}}